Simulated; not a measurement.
{"formula": "PbPt(SO4)2", "space_group": "C2/m", "property": "relaxed structure and formation energy", "method": {"name": "r²SCAN", "program": "dft", "known_error": "On oxides and halides in our tests, it missed measured formation enthalpies by 0.07 eV per atom and volumes by 1% on average. Its competing phases and elements may have used any of our builds. Put on one zero, their energies agreed within 0.13 meV per atom in nine of ten, but about one magnetic run in fifty ended in another state."}, "notes": ["A learned potential took the relaxation's first steps, and DFT finished it. No distortion of lower symmetry was looked for, except any that an order of spins or orbitals brings, so the crystal may be unstable against one.", "The values with spin–orbit coupling rest on a further run, with no atom moved. All the others leave it out. In our tests on four compounds of Pb, formation energies lay 0.12 eV per atom below measured enthalpies on average without the coupling, and 0.03 below with it.", "The hull is built from a list of measured and predicted phases of these elements, in the same method. Most of those were relaxed by a learned potential and then loosely by DFT, which in a few left the potential's cell as it was.", "In our tests the cohesive energies of 22 transition metals missed by 0.4 eV per atom on average, and a compound carries its elements' errors in proportion.", "Without spin–orbit coupling, which lowers free atoms of Tl, Pb, Bi and Po, the cohesive energy is too high.", "A label such as O1 counts that element's sites, in the structure's order.", "The formation energy is relative to fcc Pb, fcc Pt, orthorhombic S₈ and O₂ molecules.", "Our list of phases has no other structure of this formula, so none was compared.", "In our tests on compounds of Rh, Ir, Pd, Pt or Au with oxygen or a halogen, the gap in r²SCAN was typically 30 to 50% narrower than HSE06's, which may itself be too wide."], "values": {"formation_energy_eV_per_atom": -1.258, "energy_above_hull_meV_per_atom": 28, "cohesive_energy_eV_per_atom": 4.35, "band_gap_eV": 2.22, "gap_is_direct": false, "least_direct_gap_eV": 2.28, "density_g_per_cm3": 5.61, "volume_Å3_per_atom": 14.66, "magnetic_order": "none", "formation_energy_with_spin_orbit_eV_per_atom": -1.224, "band_gap_with_spin_orbit_eV": 2.13, "least_direct_gap_with_spin_orbit_eV": 2.18, "dimensions_of_bonding": 3, "is_polar": false, "nearest_neighbours_Å": {"S–O": 1.45, "Pt–O": 2.02, "Pb–O": 2.57}, "neighbours": {"Pb": "10 O (2 at 2.57, 4 at 2.73 and 4 at 2.92 Å)", "Pt": "4 O at 2.02 Å [PtO₄ square, angles 80 to 100°]", "S": "4 O (1 at 1.45, 1 at 1.46 and 2 at 1.52 Å)", "O1": "1 S at 1.45 Å and 1 Pb at 2.57 Å (S–O–Pb 122°)", "O2": "1 S at 1.46 Å and 2 Pb at 2.92 Å", "O3": "1 S at 1.52 Å, 1 Pt at 2.02 Å (S–O–Pt 127°) and 1 Pb at 2.73 Å"}, "shortest_distances_of_other_pairs_Å": {"Pb–Pt": 3.94}, "lowest_mixture_of_other_formulas": [{"formula": "PbSO4", "space_group": "Pnma", "share_of_atoms": 0.5, "formation_energy_eV_per_atom": -1.587}, {"formula": "PtSO4", "space_group": "P4_2/m", "share_of_atoms": 0.5, "formation_energy_eV_per_atom": -0.985, "structure_is_from": "OQMD"}], "energy_above_that_mixture_meV_per_atom": 28}, "structure": {"cell": {"a": 10.077, "b": 5.025, "c": 7.886, "beta": 118.26}, "sites": [["Pb", "2a", 0, 0, 0], ["Pt", "2c", 0, 0, 0.5], ["S", "4i", 0.3995, 0, 0.2196], ["O", "4i", 0.2762, 0, 0.265], ["O", "4i", 0.3573, 0, 0.0147], ["O", "8j", -0.0005, 0.2583, 0.6954]], "relaxed_in": "r²SCAN", "before_relaxation": {"source": "a calculated one from the Alexandria database", "space_group": "C2/m", "cell": {"a": 10.4, "b": 5.056, "c": 8.075, "beta": 118.34}, "sites": [["Pb", "2a", 0, 0, 0], ["Pt", "2c", 0, 0, 0.5], ["S", "4i", 0.3989, 0, 0.2182], ["O", "4i", 0.2743, 0, 0.2542], ["O", "4i", 0.3649, 0, 0.0191], ["O", "8j", 0.0029, 0.2572, 0.6954]]}}, "notes_on_the_results": {"notes": ["Through its 10 O, Pb shares edges with 2 Pb, 2 Pt and 4 S, and corners with 2 S. Through its 4 O, Pt shares edges with 2 Pb, and corners with 4 S. Through its 4 O, S shares edges with 2 Pb, and corners with 1 Pb and 2 Pt.", "No moments survive from a start with parallel spins.", "The band gap is indirect, from the zone-boundary point k = (0.5, 0.5, 0) to a point near k = (0.03, 0.5, −0.5). The least direct gap lies at a point near k = (0.03, 0.5, −0.5). Here k is in the reciprocal axes of the conventional cell."]}, "run_times": {"relaxation_and_ground_state": ["The learned potential PET-MAD, first guess at the structure, which DFT may not use (12 atoms): 13 s on 4 vCPUs (Intel Xeon).", "r²SCAN single point, 2 runs (12 atoms): 10 s (45 k-points) and 15 s (60 k-points, spin-polarised) on 4 vCPUs (Intel Xeon).", "r²SCAN relaxation (12 atoms, 60 k-points, 10 steps): 30 s on 4 vCPUs (Intel Xeon).", "r²SCAN relaxation (12 atoms, 240 k-points, 2 steps): 8 s on 16 vCPUs (AMD EPYC).", "r²SCAN single point with band energies (12 atoms, 60 k-points, bands at 106 k-points): 5 s on 16 vCPUs (AMD EPYC).", "r²SCAN single point with band energies (12 atoms, 60 k-points, bands at 38 k-points): 17 s on 4 vCPUs (Intel Xeon).", "r²SCAN+SOC single point with band energies (12 atoms, 45 k-points, bands at 10 k-points): 9 s on 16 vCPUs (Intel Xeon).", "Together these used 12 vCPU-minutes."]}}